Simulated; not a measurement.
{"formula": "Rb2AuInBr6", "space_group": "P1", "property": "relaxed structure and formation energy", "method": {"name": "r²SCAN+rVV10", "program": "dft"}, "notes": ["A learned potential took the relaxation's first steps, and DFT finished it. No distortion of lower symmetry was looked for, except any that an order of spins or orbitals brings, so the crystal may be unstable against one.", "The values with spin–orbit coupling rest on a further run, with no atom moved. All the others leave it out.", "The hull is built from a list of measured and predicted phases of these elements, in the same method. Most of those were relaxed by a learned potential and then loosely by DFT, which in a few left the potential's cell as it was.", "In our tests the cohesive energies of 22 transition metals missed by 0.4 eV per atom on average, and a compound carries its elements' errors in proportion.", "A label such as Rb1 counts that element's sites, in the structure's order.", "The formation energy is relative to bcc Rb, fcc Au, fcc In and solid Br₂.", "In our tests on compounds of Rh, Ir, Pd, Pt or Au with oxygen or a halogen, the gap in r²SCAN+rVV10 was typically 30 to 50% narrower than HSE06's, which may itself be too wide."], "caution": "Some of these results are doubtful; see the notes after them.", "structure": {"cell": {"a": 7.605, "b": 7.666, "c": 7.789, "alpha": 61.67, "beta": 63.19, "gamma": 59.08}, "sites": [["Rb", "1a", 0, 0, 0], ["Rb", "1a", 0.5475, 0.4854, 0.4721], ["Au", "1a", 0.2783, 0.0228, 0.2338], ["In", "1a", 0.7766, 0.706, 0.7439], ["Br", "1a", 0.0665, 0.4461, 0.539], ["Br", "1a", 0.0329, 0.9663, 0.5659], ["Br", "1a", 0.4904, 0.5385, 0.9619], ["Br", "1a", 0.5261, 0.0639, 0.9019], ["Br", "1a", 0.5976, 0.9772, 0.4463], ["Br", "1a", 0.9594, 0.5242, 0.0365]], "relaxed_in": "r²SCAN+rVV10", "before_relaxation": {"source": "a calculated one from the Alexandria database", "space_group": "P1", "cell": {"a": 8.07, "b": 8.158, "c": 8.167, "alpha": 60.39, "beta": 60.77, "gamma": 60.9}, "sites": [["Rb", "1a", 0, 0, 0], ["Rb", "1a", 0.4874, 0.4853, 0.4657], ["Au", "1a", 0.3101, 0.0253, 0.2234], ["In", "1a", 0.7557, 0.7201, 0.7654], ["Br", "1a", 0.0027, 0.4562, 0.5848], ["Br", "1a", 0.0801, 0.9374, 0.5591], ["Br", "1a", 0.4468, 0.5928, 0.9977], ["Br", "1a", 0.5607, 0.088, 0.8958], ["Br", "1a", 0.6201, 0.9903, 0.4683], ["Br", "1a", 0.9222, 0.5605, 0.0405]]}}, "values": {"formation_energy_eV_per_atom": -1.218, "energy_above_hull_meV_per_atom": 52, "cohesive_energy_eV_per_atom": 2.92, "band_gap_eV": 2.28, "gap_is_direct": false, "least_direct_gap_eV": 2.44, "density_g_per_cm3": 4.85, "volume_Å3_per_atom": 32.98, "magnetic_order": "none", "formation_energy_with_spin_orbit_eV_per_atom": -1.209, "band_gap_with_spin_orbit_eV": 2.19, "least_direct_gap_with_spin_orbit_eV": 2.31, "dimensions_of_bonding": 3, "is_polar": true, "nearest_neighbours_Å": {"Au–Br": 2.4, "In–Br": 2.59, "Rb–Br": 3.38}, "neighbours": {"Rb1": "9 Br at 3.40 to 4.01 Å and 1 Au at 3.46 Å [2 more Br at 4.32 to 4.41 Å]", "Rb2": "10 Br at 3.38 to 4.05 Å and 1 Au at 3.48 Å [2 more Br at 4.54 to 4.64 Å]", "Au": "4 Br (2 at 2.40, 1 at 3.31 and 1 at 3.35 Å, the nearest two 177° apart) [AuBr₄, with angles of 86 to 177°]", "In": "6 Br at 2.59 to 2.94 Å", "Br1": "1 In at 2.59 Å and 3 Rb (1 at 3.61, 1 at 3.65 and 1 at 4.05 Å)", "Br2": "1 Au at 2.40 Å, 1 In at 2.94 Å (Au–Br–In 127°) and 3 Rb (1 at 3.40 and 2 at 3.82 Å)", "Br3": "1 In at 2.60 Å and 4 Rb at 3.60 to 4.00 Å", "Br4": "1 Au at 2.40 Å, 1 In at 2.90 Å (Au–Br–In 120°) and 3 Rb (1 at 3.38, 1 at 3.76 and 1 at 3.97 Å)", "Br5 and Br6": "1 In at 2.63 Å, 1 Au at 3.31 to 3.35 Å and 3 Rb at 3.44 to 4.01 Å"}, "lowest_mixture_of_other_formulas": [{"formula": "Rb3In2Br9", "space_group": "P6_3/mmc", "share_of_atoms": 0.7, "formation_energy_eV_per_atom": -1.471, "structure_is_from": "Alexandria"}, {"formula": "RbAuBr3", "space_group": "C2/m", "share_of_atoms": 0.25, "formation_energy_eV_per_atom": -0.961, "structure_is_from": "the Materials Project"}, {"formula": "Au", "share_of_atoms": 0.05}], "energy_above_that_mixture_meV_per_atom": 52}, "notes_on_the_results": {"notes": ["The crystal's relaxation moved far from the starting structure.", "Through its 4 Br, Au shares corners with 4 In. Through its 6 Br, In shares corners with 4 Au. That count leaves out Rb.", "Without a learned potential's first steps, DFT ends in a similar structure, which isn't clearly lower.", "Another structure of this formula, one from the Materials Project in space group Fm-3m, lies 41 meV per atom above the crystal.", "No moments survive from a start with parallel spins.", "The band gap is indirect, from the zone-boundary point k = (0.5, 0, 0) to Γ. The least direct gap lies at Γ. Here k is in the reciprocal axes of the conventional cell."], "on_the_method": {"known_error": "On compounds with a large volume per atom in our tests, it missed measured formation enthalpies by 0.06 eV per atom and volumes by 1.7% on average. Its competing phases and elements may have used any of our builds. Put on one zero, their energies agreed within 0.13 meV per atom in nine of ten, but about one magnetic run in fifty ended in another state."}}, "run_times": {"relaxation_and_ground_state": ["The learned potential PET-MAD, first guess at the structure, which DFT may not use (10 atoms): 14 s on 4 vCPUs (Intel Xeon).", "r²SCAN+rVV10 single point, 2 runs (10 atoms, 3×3×3 k-mesh): 11 s and 27 s (spin-polarised) on 4 vCPUs (Intel Xeon).", "r²SCAN+rVV10 single point (10 atoms, 3×3×3 k-mesh, spin-polarised): 10 s on 16 vCPUs (Intel Xeon).", "r²SCAN+rVV10 relaxation, 7 runs (10 atoms): from 8 s (3×3×3 k-mesh, 2 steps) to 29 s (5×5×5 k-mesh, 2 steps) on 16 vCPUs (Intel Xeon), summing to 2.4 min.", "r²SCAN+rVV10 single point with band energies, 2 runs (10 atoms, 3×3×3 k-mesh): 10 s (bands at 37 k-points) and 14 s (bands at 125 k-points) on 16 vCPUs (Intel Xeon).", "r²SCAN+rVV10 single point with band energies (10 atoms, 3×3×3 k-mesh, bands at 15 k-points): 21 s on 4 vCPUs (Intel Xeon).", "r²SCAN+rVV10+SOC single point with band energies (10 atoms, 3×3×3 k-mesh, bands at 13 k-points): 22 s on 16 vCPUs (Intel Xeon).", "Together these used 58 vCPU-minutes."]}}